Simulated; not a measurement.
{"formula": "LuBiO3", "space_group": "R3c", "property": "electric field gradients and quadrupole couplings", "method": {"name": "r²SCAN", "program": "dft", "known_error": "In our tests on 74 crystals, 83 quadrupole couplings of various elements lay typically 10% from the measured ones, and within 25% four times in five, though small ones can be far off."}, "notes": ["The gradients are for atoms at rest. Vzz is the tensor's principal value of largest size. A coupling is the size of eQVzz/h, for the isotope's tabulated quadrupole moment Q (Stone, IAEA, INDC(NDS)-0833, 2021, and for Bi arXiv:2503.19488). The gradients are calculated with harder PAW data than usual, which can change the gradients at elements other than Bi by about a tenth.", "Spin–orbit coupling is left out, which can move the gradients at and beside Lu and Bi. In our tests it moved some heavy elements' by next to nothing, and Bi's in Bi₂Se₃ by over half.", "The remaining notes are on the crystal's structure and ground state.", "With spin–orbit coupling a gap in r²SCAN is usually too narrow, so it needn't be nearer the real one than the gap without."], "caution": "The crystal's structure or ground state is in some doubt; see the notes after the results.", "values": {"sites": {"Lu": {"Vzz_1e21_V_per_m2": 15.3, "asymmetry": 0.0, "isotope": "175Lu", "quadrupole_coupling_size_MHz": 1292, "highest_NQR_line_MHz": 277}, "Bi": {"Vzz_1e21_V_per_m2": -41.9, "asymmetry": 0.0, "Vzz_axis": "along c", "isotope": "209Bi", "quadrupole_coupling_size_MHz": 428, "highest_NQR_line_MHz": 71.3}, "O": {"Vzz_1e21_V_per_m2": 5.6, "asymmetry": 0.2, "isotope": "17O", "quadrupole_coupling_size_MHz": 3.47, "highest_NQR_line_MHz": 1.03}}}, "structure": {"cell": {"a": 5.955, "c": 14.895}, "sites": [["Lu", "6a", 0, 0, 0], ["Bi", "6a", 0, 0, 0.2121], ["O", "18b", 0.0369, 0.4258, 0.2755]], "relaxed_in": "r²SCAN", "starting_structure": "a calculated one from the Materials Project"}, "ground_state": {"method": "r²SCAN", "program": "dft", "energy_above_hull_meV_per_atom": 42, "magnetic_order": "none"}, "notes_on_the_results": {"notes": ["By Löwdin's projections, Bi's p orbital along the axis of Vzz holds 0.62 electrons, and the two across it 0.52 each on average. These counts move charge from anions to cations, so they compare only between sites with like neighbours, and to about 0.03 electron. In our tests an imbalance of under 0.2 electron followed the gradient poorly.", "The remaining notes are on the crystal's structure and ground state.", "Another structure of this formula, one built by analogy in space group C2/c, lies 11 meV per atom below the crystal.", "Without spin–orbit coupling, a wide gap in r²SCAN of an oxide of Bi is typically within about 10% of the measured edge of absorption."]}, "run_times": {"this_property": ["r²SCAN single point with electric field gradients (10 atoms, 320 k-points, 800 eV cutoff): 31 s on 4 vCPUs (AMD EPYC).", "r²SCAN single point (10 atoms, 320 k-points): 19 s on 4 vCPUs (AMD EPYC).", "Together these used 3.3 vCPU-minutes."]}}